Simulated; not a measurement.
{"formula": "Mg3Au6In", "space_group": "P2_1/m", "property": "orbital make-up of the electronic states", "method": {"name": "r²SCAN, with Löwdin's projections of the states", "program": "our DFT code", "known_error": "In our tests on 61 crystals, our DFT code and VASP agreed within 0.05 eV on a centre and 1 point on a share nine times in ten, but another choice of orbitals often changes a share by 10 to 60% of itself, and typically moves a centre by 0.1 eV, or by 0.3 for an early metal's d and 0.7 for a metal's p."}, "notes": ["Our DFT code projects the states on free atoms' orbitals, made orthogonal by Löwdin's method, and our own script averages over energy, so counts and shares are approximate.", "A shell's centre is the mean energy of the middle 80% of its filled states, over all its element's atoms, and its marks are the means around their 10% and 90% points. Its count includes its share of the bonds, so a formally empty shell has one too.", "Energies are from the Fermi level, and states are counted down to −12 eV, or −17 for In 5s and In 5p. A shell may have gaps between its marks, so its centre is a mean and needn't be a level. Weight in a distant band can pull a mark far out, and the centre too.", "Densities of states are of both spins, and are converged to about 5%, except beside narrow peaks and in dips. Those at the Fermi level are averaged over about 0.1 eV, so beside a steep edge they take in its tail.", "These states are calculated without spin–orbit coupling, which would split Au 5d and In 5p."], "caution": "Some of these results are doubtful; see the notes after them.", "structure": {"cell": {"a": 7.911, "b": 4.744, "c": 10.171, "beta": 109.92}, "sites": [["Mg", "2e", 0.0467, 0.25, 0.3797], ["Mg", "2e", 0.2692, 0.25, 0.9837], ["Mg", "2e", 0.8561, 0.25, 0.7885], ["Au", "2e", 0.1405, 0.25, 0.6833], ["Au", "2e", 0.3511, 0.25, 0.2772], ["Au", "2e", 0.5595, 0.25, 0.8791], ["Au", "2e", 0.6698, 0.25, 0.1735], ["Au", "2e", 0.7666, 0.25, 0.4887], ["Au", "2e", 0.9746, 0.25, 0.0801], ["In", "2e", 0.4468, 0.25, 0.5881]], "relaxed_in": "r²SCAN", "starting_structure": "a calculated one from the Alexandria database"}, "values": {"filled_shells": {"Au 5d": {"electrons_per_atom": 9.8, "centre_eV": -4.87, "lower_mark_eV": -6.2, "upper_mark_eV": -3.3}, "In 5s": {"electrons_per_atom": 1.4, "centre_eV": -6.04, "lower_mark_eV": -9.4, "upper_mark_eV": -1.1}, "In 5p": {"electrons_per_atom": 2.7, "centre_eV": -3.95, "lower_mark_eV": -7.7, "upper_mark_eV": -0.6}}, "states_at_the_fermi_level_per_eV_per_atom": 0.25, "mean_states_per_eV_per_atom_in_ranges_from_the_fermi_level": {"−1.5 to 0 eV": 0.28, "−0.3 to 0 eV": 0.26, "0 to 0.3 eV": 0.26, "0 to 1.5 eV": 0.26}, "shares_at_the_fermi_level_percent": {"In 5p": 14, "Au 5d": 13, "In 5s": 5, "the rest": 68}, "states_at_the_fermi_level_per_eV_per_atom_of_its_element": {"Au 5d": 0.056, "In 5s": 0.13, "In 5p": 0.35}}, "ground_state": {"method": "r²SCAN", "program": "our DFT code", "energy_above_hull_meV_per_atom": 25, "magnetic_order": "none"}, "notes_on_the_results": {"notes": ["Within 1.5 eV of the Fermi level the density of states, per eV and atom and averaged over about 0.1 eV, is highest (0.30) at the lower end of that range. Within 1.5 eV of the Fermi level it is lowest (0.22) at the upper end of that range.", "The rest of the states lies in shells that aren't named, such as most elements' outer s, or in no orbital, as between the atoms. At the Fermi level it is so large that the named shells are a poor description. Most metals' empty p shells aren't projected on, so their neighbours' counts and shares take in part of that weight."]}, "run_times": {"this_property": ["Our DFT code, r²SCAN single point with density of states (20 atoms, 160 k-points, 882-point k-mesh for the density of states): 2.2 min on 16 vCPUs (Intel Xeon)."]}}